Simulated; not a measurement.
{"formula": "C10H19NO", "space_group": "P2_1", "property": "relaxed structure and formation energy", "method": {"name": "r²SCAN+rVV10", "program": "dft", "known_error": "On molecular and organic crystals with hydrogen in our tests, none with a Hubbard U, it put 14 formation energies 0.1 eV per atom below their measured enthalpies, and made volumes 5% too small, on average. Its competing phases and elements may have used any of our builds. Put on one zero, their energies agreed within 0.13 meV per atom in nine of ten, but about one magnetic run in fifty ended in another state."}, "notes": ["The hull is built from a list of measured and predicted phases of these elements, in the same method. Most of those were relaxed by a learned potential and then loosely by DFT, which in a few left the potential's cell as it was.", "The formation energy leaves out zero-point energy, which matters with so much hydrogen, and in our tests those of compounds rich in N–H bonds lay 0.06 to 0.19 eV per atom below their measured enthalpies.", "The cohesive energy is relative to free atoms, and not to free molecules.", "An organic compound can lie far above the hull and still keep, since its bonds change only over high barriers.", "The groups are judged by their atoms' distances, and leave out bonds to metals.", "A label such as C1 counts that element's sites, in the structure's order.", "The formation energy is relative to graphite, H₂ molecules, O₂ molecules and N₂ molecules.", "Our list of phases has no other structure of this formula, so none was compared.", "In a crystal of molecules, the gap in r²SCAN+rVV10 was typically 35 to 45% narrower than by G₀W₀ in our tests."], "structure": {"cell": {"a": 5.01, "b": 8.633, "c": 10.852, "beta": 98.52}, "sites": [["C", "2a", 0.0208, 0, 0.2575], ["C", "2a", 0.101, 0.8017, 0.4458], ["C", "2a", 0.1275, 0.5552, 0.314], ["C", "2a", 0.1685, 0.0134, 0.1438], ["C", "2a", 0.19, 0.8617, 0.0704], ["C", "2a", 0.2008, 0.9425, 0.3772], ["C", "2a", 0.2448, 0.6477, 0.4294], ["C", "2a", 0.2873, 0.7326, 0.1605], ["C", "2a", 0.2897, 0.4098, 0.2963], ["C", "2a", 0.3732, 0.8806, 0.9717], ["H", "2a", 0.0143, 0.3321, 0.9744], ["H", "2a", 0.0781, 0.0214, 0.6745], ["H", "2a", 0.059, 0.6145, 0.7243], ["H", "2a", 0.1036, 0.1897, 0.8239], ["H", "2a", 0.1173, 0.287, 0.5819], ["H", "2a", 0.0663, 0.0975, 0.0774], ["H", "2a", 0.156, 0.4251, 0.7648], ["H", "2a", 0.1305, 0.8271, 0.5456], ["H", "2a", 0.1965, 0.3449, 0.2147], ["H", "2a", 0.2296, 0.0394, 0.4426], ["H", "2a", 0.2354, 0.5733, 0.5103], ["H", "2a", 0.2991, 0.9717, 0.906], ["H", "2a", 0.2994, 0.3348, 0.3779], ["H", "2a", 0.3882, 0.7731, 0.92], ["H", "2a", 0.3727, 0.0584, 0.1735], ["H", "2a", 0.4029, 0.9165, 0.3558], ["H", "2a", 0.459, 0.6697, 0.4266], ["H", "2a", 0.4236, 0.4129, 0.985], ["H", "2a", 0.4945, 0.44, 0.2829], ["O", "2a", 0.4698, 0.2082, 0.804], ["N", "2a", 0.0893, 0.6533, 0.2028]], "relaxed_in": "r²SCAN+rVV10", "before_relaxation": {"source": "a measured one from the Crystallography Open Database", "space_group": "P2_1", "cell": {"a": 5.03, "b": 8.843, "c": 11.54, "beta": 95.42}, "sites": [["C", "2a", 0.0345, 0, 0.2566], ["C", "2a", 0.1207, 0.8126, 0.4341], ["C", "2a", 0.1446, 0.5675, 0.3158], ["C", "2a", 0.1704, 0.0043, 0.1445], ["C", "2a", 0.1782, 0.8559, 0.0777], ["C", "2a", 0.2119, 0.9475, 0.3655], ["C", "2a", 0.2582, 0.6615, 0.417], ["C", "2a", 0.2836, 0.7319, 0.1623], ["C", "2a", 0.3044, 0.4254, 0.2985], ["C", "2a", 0.3433, 0.8675, 0.974], ["H", "2a", 0.0052, 0.3297, 0.9517], ["H", "2a", 0.0313, 0.0335, 0.6648], ["H", "2a", 0.0321, 0.6004, 0.7287], ["H", "2a", 0.0638, 0.1618, 0.8217], ["H", "2a", 0.0694, 0.299, 0.5861], ["H", "2a", 0.08, 0.0791, 0.0934], ["H", "2a", 0.1185, 0.433, 0.7547], ["H", "2a", 0.1456, 0.8378, 0.5162], ["H", "2a", 0.2218, 0.3697, 0.2334], ["H", "2a", 0.2344, 0.0327, 0.4184], ["H", "2a", 0.2519, 0.6023, 0.4875], ["H", "2a", 0.2764, 0.9488, 0.9244], ["H", "2a", 0.3097, 0.3641, 0.3674], ["H", "2a", 0.3309, 0.7743, 0.9311], ["H", "2a", 0.3526, 0.0388, 0.163], ["H", "2a", 0.3868, 0.9236, 0.3415], ["H", "2a", 0.4447, 0.6811, 0.4077], ["H", "2a", 0.4735, 0.3867, 0.9989], ["H", "2a", 0.483, 0.4525, 0.2839], ["O", "2a", 0.4745, 0.2106, 0.8137], ["N", "2a", 0.097, 0.6571, 0.211]]}}, "values": {"formation_energy_eV_per_atom": -0.224, "energy_above_hull_meV_per_atom": 74, "cohesive_energy_eV_per_atom": 4.39, "band_gap_eV": 5.19, "gap_is_direct": true, "least_direct_gap_eV": 5.19, "density_g_per_cm3": 1.21, "volume_Å3_per_atom": 7.49, "magnetic_order": "none", "covalent_groups_of_non_metals_per_formula_unit": {"C10H19NO": 1}, "dimensions_of_bonding": 0, "is_polar": true, "nearest_neighbours_Å": {"H–N": 1.02, "C–H": 1.09, "C–O": 1.24}, "neighbours": {"C1, C2, C4, C6 and C7": "2 H at 1.09 to 1.10 Å (105 to 106° apart) and 2 C at 1.53 to 1.55 Å (C–C–C 114 to 118°)", "C3": "1 H at 1.10 Å, 1 N at 1.46 Å and 2 C at 1.52 and 1.53 Å", "C5": "1 H at 1.10 Å and 3 C (2 at 1.52 and 1 at 1.55 Å)", "C8": "1 O at 1.24 Å, 1 N at 1.34 Å (O–C–N 123°) and 1 C at 1.52 Å", "C9 and C10": "3 H at 1.09 Å and 1 C at 1.52 Å", "H1, H2, H3, H5, H6, H7, H8, H9, H10, H11, H12, H13, H14, H15, H16, H17, H18 and H19": "1 C at 1.09 to 1.10 Å", "H4": "1 N at 1.02 Å, facing 1 O at 1.89 Å (N–H···O 153°)", "O": "1 C at 1.24 Å", "N": "1 H at 1.02 Å and 2 C at 1.34 and 1.46 Å (C–N–C 124°)"}, "lowest_mixture_of_other_formulas": [{"formula": "CH4", "space_group": "I-43m", "share_of_atoms": 0.565, "formation_energy_eV_per_atom": -0.258, "structure_is_from": "the Materials Project"}, {"formula": "NH3·H2O", "space_group": "Pbca", "share_of_atoms": 0.226, "formation_energy_eV_per_atom": -0.675}, {"formula": "C", "share_of_atoms": 0.21}], "energy_above_that_mixture_meV_per_atom": 74}, "measured": ["Measured at an unlisted temperature: a = 5.030 Å, b = 8.843 Å, c = 11.540 Å and β = 95.42° (Song et al., Organic letters, 2011; COD 1502249). The relaxed volume is 9.2% smaller. In the measured cell, the relaxed fractional coordinates put every atom but H within 0.21 Å of its measured place, and every H within 0.39 Å. A measured place of H is often rough, above all where it was found with X-rays, which hardly see H and put it too near the atom that it is bonded to."], "notes_on_the_results": {"notes": ["DFT reaches this structure both by itself and after a learned potential has taken the relaxation's first steps. No distortion of lower symmetry was looked for, except any that an order of spins or orbitals brings, so the crystal may be unstable against one.", "Its volume ends 9% smaller than in the measured structure from which it began. The calculation leaves out thermal and zero-point expansion.", "The strongest bonds, judged by their lengths, form separate C₁₀H₁₉ON groups, and the shortest contact between those is H–O at 1.89 Å. Between atoms other than H it is O–N at 2.83 Å.", "No moments survive from a start with parallel spins.", "The band gap is direct, at Γ."]}, "run_times": {"relaxation_and_ground_state": ["The learned potential PET-MAD, first guess at the structure, which DFT may not use (62 atoms): 38 s on 4 vCPUs (AMD EPYC).", "r²SCAN+rVV10 single point, 2 runs (62 atoms, spin-polarised): 15 s (20 k-points) and 18 s (24 k-points) on 16 vCPUs (AMD EPYC).", "r²SCAN+rVV10 relaxation, 5 runs (62 atoms): from 12 s (24 k-points, 2 steps) to 26 s (90 k-points, 2 steps) on 16 vCPUs (AMD EPYC), summing to 1.7 min.", "r²SCAN+rVV10 single point with band energies, 2 runs (62 atoms, 24 k-points): 9 s (bands at 12 k-points) and 23 s (bands at 62 k-points) on 16 vCPUs (AMD EPYC).", "Together these used 47 vCPU-minutes."]}}